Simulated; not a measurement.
{"formula": "Sc2Te3", "space_group": "R-3", "property": "refractive index and optical absorption", "method": {"name": "r²SCAN+rVV10 by independent particles, moved to HSE06's gap, without excitons, local fields, phonons or spin–orbit coupling", "program": "dft", "known_error": "In our tests on 54 crystals with direct gaps over 1.2 eV, it missed the refractive index measured below the gap by 3% on average, while Abbe numbers were about a quarter too high, and absorption near the edge was often only half the measured."}, "notes": ["If p, d or f levels of Te form a band edge, spin–orbit coupling mixes them, which can brighten a weak or forbidden transition, though not one that parity forbids.", "The remaining notes are on the crystal's structure and ground state.", "The ground state's two gaps alone don't show whether spin–orbit coupling has inverted the bands.", "Without spin–orbit coupling, a narrow gap in r²SCAN+rVV10 of a compound of Sb, Te, Hg or Tl can be too wide as well as too narrow.", "With spin–orbit coupling a gap in r²SCAN+rVV10 is usually too narrow, unless the bands are inverted, so it needn't be nearer the real one than the gap without."], "caution": "Some of these results are doubtful; see the notes after them.", "values": {"refractive_index_at_long_wavelengths": 3.32, "electronic_permittivity": 11.0, "refractive_index_at_589_nm": 3.92, "refractive_index_at_589_nm_by_polarisation": {"across c": 4.24, "along c": 3.2}, "birefringence_at_long_wavelengths": 0.005, "birefringence_at_589_nm": 1.031, "abbe_number": null, "onset_of_direct_absorption_at_1_per_μm_eV": 1.13, "onset_above_band_gap_eV": 0.22, "onset_of_direct_absorption_at_10_per_μm_eV": 1.73, "direct_absorption_at_589_nm_per_μm": 25, "efficiency_of_an_ideal_solar_cell_0.5_μm_thick_by_direct_absorption_percent": 24.3}, "structure": {"cell": {"a": 7.14, "c": 20.356}, "sites": [["Sc", "3a", 0, 0, 0], ["Sc", "3b", 0, 0, 0.5], ["Sc", "6c", 0, 0, 0.1719], ["Te", "18f", -0.0012, 0.3382, 0.2501]], "relaxed_in": "r²SCAN+rVV10", "starting_structure": "a calculated one from the Open Quantum Materials Database"}, "ground_state": {"method": "r²SCAN+rVV10", "program": "dft", "energy_above_hull_meV_per_atom": 0, "magnetic_order": "none"}, "notes_on_the_results": {"notes": ["Every transition is moved up by 0.45 eV, which makes the least direct gap 1.05 eV, as in HSE06. The band gap in HSE06 is 0.90 eV, and without phonons nothing is absorbed between the two.", "The transition across r²SCAN+rVV10's least direct gap, at Γ, is weak: its Kane energy 2|p|²/m is 0.87 eV, as a mean over polarisations (1.3 across c and 0.00 along c). That is summed over the 2 transitions within about 0.03 eV of the lowest. The first transition at that point whose mean Kane energy is 1 eV or more lies 0.07 eV higher.", "The polarisations' onsets lie close together: their spread, from where one reaches 1 per μm to where all do, is 0.02 eV.", "Up to 8 eV, the mean ε₂, smoothed, has a peak of 13 at 2.5 eV.", "Light of 589 nm lies above the direct gap, so the index there is the real part of a complex one, which we haven't tested and which can change fast with the wavelength. The mean index doesn't rise from 656 nm to 486, where it is 4.11 and 3.56, so it has no Abbe number.", "Sunlight (AM1.5G) offers 52.1 mA/cm² above the band gap of 0.90 eV, of which a film 500 nm thick on a mirror, with no reflection at its front, absorbs 43.1 by direct transitions. With only the radiative loss of a perfect absorber with that gap, a film's efficiency would be 24.3%.", "Spin–orbit coupling, which is left out, narrows the least direct gap by 0.35 eV, and may move the onsets by as much. A solar cell's efficiency could be far from this one.", "The onsets share the error of HSE06's gap. In our tests on 27 semiconductors to which it gave under 1 eV, HSE06 missed the measured gap by 0.2 eV on average."]}, "run_times": {"this_property": ["HSE06 single point with band energies (10 atoms, 4×4×4 k-mesh, bands at 1 k-point): 52 s on 16 vCPUs (AMD EPYC).", "r²SCAN+rVV10 single point with independent-particle optics, 2 runs (10 atoms, 100 k-points): 38 s (1 k-point for the optics, 37 empty bands) and 9.9 min (73 empty bands) on 4 vCPUs (AMD EPYC).", "Together these used 56 vCPU-minutes."]}}